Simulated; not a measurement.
{"formula": "SrCa3O4", "space_group": "Pm-3m", "property": "point defect", "of": {"defect": "interstitial Ca"}, "method": {"name": "r²SCAN supercell at one k-point, searched from several starting structures in PBEsol, relaxed in VASP, given its energies by single points in our DFT code, corrected for its size, and set against HSE06's band edges", "program": "VASP 6.6.1 for the supercells' structures, with our DFT code for their energies, our DFT code for the band edges and the permittivity, and pydefect 0.10.1 for the correction", "known_error": "This sort of defect wasn't checked systematically, but donors' levels deeper than 0.1 eV were 0.4 eV from measured ones on average, and anion vacancies' 0.6 eV; formation energies were 0.5 eV off for Schottky and Frenkel pairs, nearly all in halides, and a like calculation of neutral oxygen vacancies was 0.8 eV off. All those tests but the oxygen vacancies' had VASP's energies for the supercells, and not our DFT code's. The cells weren't relaxed again in our DFT code, which would usually change the energies only slightly."}, "notes": ["Charges from +2 to 0 were calculated, in a supercell of 64 atoms whose images lie 9.8 Å apart. There, at one mean-value k-point, away from Γ, VASP relaxed four defect structures with PBEsol, and then, with r²SCAN, the best at each charge that the defect held. A relaxation stops, often at its first step in the second functional, once it is predicted to gain under 4 meV more in the first or 8 meV in the second, and that gain is counted. One that runs out of steps may have up to 50 meV left. The size correction (after Kumagai and Oba) uses a static permittivity of 18.2.", "Only its likeliest places were calculated, so a lower one may have been missed. Only the nearest neighbours are listed, so longer bonds may be left out. HSE06 often makes so wide a gap too narrow, by a few tenths of an eV or, in the widest, by over 2 eV, so levels may lie further from one edge or both than is given, and one just inside the true gap may be missed. The edges' error also passes into the formation energies of charged states, and of those with a shallow or localised carrier.", "The remaining notes are on the crystal's structure and ground state.", "The gap in r²SCAN is typically 20 to 30% too narrow, by our tests."], "caution": "Some of these results are doubtful; see the notes after them.", "values": {"host_band_gap_eV": 5.03, "stable_charges": [2, 1], "further_charges_may_be_stable": true, "transition_levels": [{"charges": "+2/+1", "above_valence_band_eV": null, "below_conduction_band_eV": null}], "formation_energy_with_fermi_level_at_valence_band_top_eV": {"+2": -1.82, "+1": null}, "formation_energy_with_fermi_level_in_mid_gap_eV": 3.2, "growth_for_these_energies": {"favours_the_defect": "most", "chemical_potentials_from_elements_at_0_K_eV": {"Ca": -0.49}, "in_equilibrium_with": ["the phases into which the crystal would decompose, in its place", "elemental Sr", "solid CaO from the Materials Project", "solid SrO from the Materials Project"]}, "opposite_growth": {"chemical_potentials_from_elements_at_0_K_eV": {"Ca": -5.34}, "in_equilibrium_with": ["the phases into which the crystal would decompose, in its place", "O₂ gas at 1000 K and 1 bar", "solid CaO from the Materials Project"], "adds_to_formation_energy_eV": 4.85}, "unpaired_electrons": {"+2": 0, "+1": 1}}, "structure": {"cell": {"a": 4.901}, "sites": [["Sr", "1a", 0, 0, 0], ["Ca", "3c", 0, 0.5, 0.5], ["O", "1b", 0.5, 0.5, 0.5], ["O", "3d", 0.5, 0, 0]], "relaxed_in": "r²SCAN", "starting_structure": "a calculated one from the Materials Project"}, "ground_state": {"method": "r²SCAN", "program": "our DFT code", "energy_above_hull_meV_per_atom": 45, "magnetic_order": "none"}, "notes_on_the_results": {"notes": ["Aligned by the mean electrostatic potential, HSE06's valence-band top lies 0.77 eV below r²SCAN's, and its conduction-band bottom 0.37 eV above r²SCAN's, whose gap is 3.88 eV with the supercell's settings. Unless it is said below, a deep level stays put while those edges move, so its depth changes by that edge's shift.", "The formation energies and levels are from single points in our DFT code with r²SCAN, at the same k-point, on the structures that VASP relaxed: the perfect cell's and the defect's at a charge of +2, and also as the trapped electron distorts it. The elements' energies are our DFT code's too, as the chemical potentials are. The structures, the spins, the orbitals that decide which states count, the band masses and the relaxation that follows a capture are VASP's. So are r²SCAN's own gap and band edges above.", "It isn't known whether the defect can turn negative.", "At a charge of +2, it has 4 O at 2.15 Å and 3 Ca at 2.57 Å. At a charge of +1 the defect has the localised electron. 25% of its orbital is on one Ca, with 36% in all on three more Ca nearby. The first Ca's 4 bonds to O, of 2.15 Å, lengthen by between 0.02 and 0.05 Å.", "These energies put the crystal 45 meV per atom above its competing phases of other formulas, so it is taken as level with them, which narrows the chemical potentials' range or fixes them. From its element at 0 K, whatever else that would form, it costs 0.49 eV less.", "The following capture's numbers are only for information, and aren't settled, since the energy of one of its two charges isn't. At a charge of +1 the defect can capture a hole from the valence-band top, which frees 4.35 eV. The atoms then move, by 2.2 amu^½ Å in mass-weighted distance, and give 0.95 eV to phonons, so the emission peaks at 3.40 eV. Of that relaxation, 0.36 eV is the correction for the cell's size, mostly for the ions' polarisation beyond it. The motion and its forces are only those within the cell. By the forces that set off that motion, the phonons' mean energy is 51 meV, and so the Huang–Rhys factor is 18. That makes the band 0.52 eV wide at half its height in the cold, and 0.60 eV at 300 K. The two states' parabolas cross 3.1 eV up, which is the classical barrier to capture without light. Any error in HSE06's gap passes into these energies.", "At a charge of +1 the electron is loosely trapped. In our tests such ones came out up to 1.1 eV deeper than in HSE06, so that charge's energy and levels aren't settled. Whether a charge more negative than +1 is stable isn't known, since that turns on an energy that this method can't give.", "These numbers aren't settled, and are only for information. With the Fermi level at the valence-band top, the formation energy came out at 2.52 eV at a charge of +1 and 7.52 eV or less at 0. A bound isn't a run's energy, but that of the next charge with a weakly bound carrier added. A localised carrier's energy is from an orbital of the distorted cell without it, and moves with its band edge from r²SCAN to HSE06. Counted from the valence-band top, the runs put the level (+2/+1) at 4.35 eV.", "O₂ is taken as no richer than at 1000 K and 1 bar, and all else is at 0 K. With the Fermi level less than 0.91 eV above the valence-band top its energy is below zero, so it would form until it had pushed the Fermi level back."]}, "run_times": {"this_property": ["Our DFT code, r²SCAN single point, 4 runs: from 4 s (8 atoms, 5×5×5 k-mesh) to 49 s (65 atoms, 1 k-point, charged cell) on 4 vCPUs (Intel Xeon), summing to 1.8 min.", "Our DFT code, HSE06 single point (8 atoms, 54 k-points): 6 s on 16 vCPUs (Intel Xeon).", "Our DFT code, r²SCAN single point with band energies (8 atoms, 256 k-points, bands at 4 k-points): 6 s on 4 vCPUs (Intel Xeon 6975P-C).", "Our DFT code, r²SCAN DFPT Γ-point phonons, permittivity and Born charges with their ground state (8 atoms, 5×5×5 k-mesh, further k-points of its own for the field's response): 37 s on 4 vCPUs (Intel Xeon Platinum 8375C).", "pydefect, finite-size charge corrections, 9 runs: 2 to 6 s each on 4 vCPUs, summing to 31 s.", "Our DFT code, r²SCAN single point with band energies (8 atoms, 256 k-points, bands at 18 k-points): 12 s on 4 vCPUs (Intel Xeon).", "Its runs, timed or not, include those on the perfect crystal, and any on an element, but not those behind its hull of competing phases."]}}